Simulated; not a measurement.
{"formula": "Ba4P2O", "space_group": "I4mm", "property": "effective masses", "method": {"name": "r²SCAN+rVV10 without spin–orbit coupling or phonons, as the bare bands' conductivity masses, averaged over each edge's carriers at 300 K", "program": "The DFT code and BoltzTraP2 26.3.1", "known_error": "In our tests against HSE06 with spin–orbit coupling, r²SCAN's mean masses were 8% off for the electrons of 12 semiconductors and 13% off for the holes of nine, which were mostly too light."}, "notes": ["A carrier's mass is the harmonic mean over directions.", "The distance to the next band is the least at one k-point, among the states within 0.1 eV of the edge.", "Coordinates of k are in the reciprocal axes of the conventional cell."], "caution": "The crystal's structure or ground state is in some doubt; see the notes after the results.", "structure": {"cell": {"a": 5.062, "c": 17.093}, "sites": [["Ba", "2a", 0, 0, 0], ["Ba", "2a", 0, 0, 0.3576], ["Ba", "4b", 0, 0.5, 0.1752], ["P", "2a", 0, 0, 0.539], ["P", "2a", 0, 0, 0.8088], ["O", "2a", 0, 0, 0.1551]], "relaxed_in": "r²SCAN+rVV10", "starting_structure": "a guess, made by putting other elements into another crystal's structure, and relaxing or resizing it with learned potentials"}, "values": {"electron_mass_mₑ": 0.31, "electron_masses_by_direction_mₑ": {"in the ab plane": 0.24, "along c": 0.88}, "electron_density_of_states_mass_mₑ": 0.35, "effective_density_of_conduction_states_at_300_K_per_cm3": 5.2e+18, "conduction_bottom_at": "zone-boundary point k = (0, 0, 1)", "distance_to_the_next_conduction_band_eV": 0.52, "hole_mass_mₑ": 0.48, "hole_masses_by_direction_mₑ": {"in the ab plane": 0.36, "along c": 1.5}, "hole_density_of_states_mass_mₑ": 0.98, "effective_density_of_valence_states_at_300_K_per_cm3": 2.4e+19, "valence_top_at": "zone-boundary point k = (0, 0, 1)", "distance_to_the_next_valence_band_eV": 0.0}, "ground_state": {"method": "r²SCAN+rVV10", "program": "dft", "energy_above_hull_meV_per_atom": 9, "magnetic_order": "none"}, "notes_on_the_results": {"notes": ["Two bands meet at the valence top, to within 5 meV.", "The remaining notes are on the crystal's structure and ground state.", "The crystal lies 9 meV per atom above another structure of this formula, one from the Materials Project in space group Cmce.", "At its size, the gap in r²SCAN+rVV10 is typically 20 to 40% too narrow, by our tests, and can be under half the real one."]}, "run_times": {"this_property": ["r²SCAN+rVV10 single point with band energies, 2 runs (7 atoms, 75 k-points): 7 s (bands at 1 k-point) and 8 s (bands at 30 k-points) on 4 vCPUs (AMD EPYC).", "r²SCAN+rVV10 single point with band energies, 5 runs (7 atoms, 75 k-points): from 9 s (bands at 165 k-points) to 13 s (bands at 320 k-points) on 16 vCPUs (AMD EPYC), summing to 53 s.", "BoltzTraP2, band interpolation and Boltzmann transport (7 atoms, 4 bands, 555 irreducible k-points): 14 s on 4 vCPUs (AMD EPYC).", "Together these used 16 vCPU-minutes."]}}